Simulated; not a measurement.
{"formula": "TlPSe2S", "space_group": "Immm", "property": "spin–orbit splittings at the band edges", "method": {"name": "r²SCAN with spin–orbit coupling", "program": "dft", "known_error": "In our tests on 11 semiconductors with no atom heavier than tellurium, r²SCAN's split-off energies were typically 5% under the measured ones (in Carrier and Wei, arXiv:cond-mat/0403409), while its gaps are usually too narrow, and its spin splittings have had only one test against measurement (Sakano et al., arXiv:1205.3005)."}, "notes": ["The bands, and so the gap, were made self-consistent with spin–orbit coupling, with no atom moved.", "The crystal has an inversion, which with time reversal keeps every level twofold, so no band's spins are split.", "Coordinates of k are in the reciprocal axes of the conventional cell.", "The remaining notes are on the crystal's structure and ground state.", "The gap in r²SCAN+rVV10 is typically 20 to 30% too narrow, by our tests."], "structure": {"cell": {"a": 7.133, "b": 8.004, "c": 9.205}, "sites": [["Tl", "4g", 0, 0.2636, 0], ["P", "4i", 0, 0, 0.3395], ["Se", "8m", 0.2532, 0, 0.2162], ["S", "4h", 0, 0.1943, 0.5]], "relaxed_in": "r²SCAN+rVV10", "starting_structure": "a calculated one, made by putting other elements into a structure from the Materials Project or the Crystallography Open Database and relaxing it with the learned potential PET-OMat"}, "values": {"r²SCAN_gap_without_the_coupling_eV": 1.27, "r²SCAN_gap_with_the_coupling_eV": 1.27, "valence_top_at": "near k = (0.01, 0.01, 0.37)", "conduction_bottom_at": "near k = (0, 0, 0.25)", "valence_spin_splitting_meV": 0, "valence_spin_splitting_coefficient_α_eV_Å": 0, "conduction_spin_splitting_meV": 0, "conduction_spin_splitting_coefficient_α_eV_Å": 0}, "ground_state": {"method": "r²SCAN+rVV10", "program": "dft", "energy_above_hull_meV_per_atom": 7, "magnetic_order": "none"}, "notes_on_the_results": {"notes": ["Without the coupling, neither edge is a threefold level that lies clear of the other bands, so no split-off energy is given."]}, "run_times": {"this_property": ["r²SCAN single point, 2 runs (10 atoms): 15 s (45 k-points) and 27 s (144 k-points) on 4 vCPUs (Intel Xeon).", "r²SCAN single point with band energies, 2 runs (10 atoms, 45 k-points): 11 s (bands at 17 k-points) and 39 s (bands at 52 k-points) on 4 vCPUs (Intel Xeon).", "r²SCAN+SOC single point with band energies (10 atoms, 45 k-points, with a search for the band edges over many further k-points): 21 s on 16 vCPUs (Intel Xeon).", "Together these used 12 vCPU-minutes."]}}